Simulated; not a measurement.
{"material": "amorphous SiO₂/largely crystalline HfO₂ with an oxide layer of 75% Ce and 25% Sc", "family": "dipole layers between amorphous silica and largely crystalline hafnia", "design": {"dopant": "Ce", "codopant": "Sc", "share": 25}, "added_cations_1e14_per_cm2": {"Ce": 5.44, "Sc": 1.81}, "method": "Learned potentials made this structure. NEP89 quenched the two films, and PET-MAD relaxed them, and then, with every mass set to 25 u, melted the middle of the stack at 5000 K, held it at 3200 K for 4.5 ps, cooled it to 1400 K in 9 ps and then to 100 K, and relaxed it. r²SCAN at 500 eV (PAW, Γ point, dipole correction) then relaxed it for up to 12 steps, towards 0.12 eV/Å. Atoms tagged 0 stayed where the potentials put them, and those tagged 2 moved as one body. The undoped stacks' and crystalline oxides' values were calculated beforehand in the DFT code, with the same PAW files. A threshold shift is the vacuum step of a blank, which is the same stack with a layer of HfO₂, less this stack's.", "check_against_measurements": "This method missed its check: for six elements, differences between mean shifts were 0.32 V off, where 0.25 was allowed and predicting no change gives 0.44. That supports a large change's direction, and not its size. The other quantities are unchecked. No measured shift was compared for Ce. Measured with Sc alone, in other stacks: −0.05 V for a whole film of its oxide, with fixed charge taken out (Adachi et al., ECS Transactions 11(4), 157, 2007).", "limits": "There is no silicon channel, gate metal or fixed charge, and the layer was put at the interface by hand. The potentials have no explicit long-range electrostatics. PET-MAD's energies favour large dipoles more than r²SCAN's do, so it probably exaggerates differences between layers. The slab's free faces can set its gap. The melt's height is fixed by an assumed volume for each oxide, which the added thickness mostly repeats.", "note": "This is one small glass. Its step scatters from glass to glass by 0.6 to 1.2 V, depending on the layer, so only the mean of many is a prediction. A state's shares are as the DFT code divides it among the atoms, and another division would give other shares.", "zero_of_the_shifts": "The blank only adds HfO₂ to HfO₂, which should shift nothing, yet its vacuum step lies 0.26 ± 0.05 V from that of the stack with no layer, for an unknown cause. So the zero of these shifts is unsure by about that much, and those from the blank were mostly more negative than the measured ones.", "threshold_shift_of_all_cells_V": {"mean": -0.376, "standard_error": 0.057, "cells": 125, "mean_from_the_stack_with_no_layer": -0.111}, "left_out_of_the_mean_because": "the gap was under 0.2 eV", "r2SCAN": {"vacuum_step_hafnia_less_silica_eV": -2.268, "slab_gap_eV": 0.049, "highest_filled_state_shares": {"O": 0.92, "Si": 0.06, "Hf": 0.0, "Ce": 0.02, "Sc": 0.0}, "lowest_empty_state_shares": {"O": 0.05, "Si": 0.0, "Hf": 0.0, "Ce": 0.95, "Sc": 0.0}, "threshold_shift_V": 0.438, "largest_force_left_eV_per_angstrom": 0.077, "dopants": {"Ce": {"effective_coordination_number": 4.52, "oxygen_bond_angstrom": 2.198, "share_of_its_oxygens_on_Si": 0.41, "share_of_its_oxygens_on_Hf": 0.36}, "Sc": {"effective_coordination_number": 4.98, "oxygen_bond_angstrom": 2.057, "share_of_its_oxygens_on_Si": 0.36, "share_of_its_oxygens_on_Hf": 0.45}}, "Si_O_Si_bridges": 41, "oxygens_on_one_Si": 14, "O_O_bonds": 0}, "structure_from_the_learned_potentials": {"cell_angstrom": [10.5, 10.5, 29.0], "elements": "O O Si O O Si O O O O Si Si O Si O O Si Si Si O Si O O O Si Si O O O O Si Si O O O O Si O O O O O Si O Si Si O Si O O O O Si O O O O O O O O Si O Si Si Si O O Si O O O O O Hf O O O O O O Hf Hf Hf Hf O Hf Hf O O O O O O O Hf O Hf O O O O O O Hf O Hf Hf O O Hf O Hf O O O O O Hf Hf Hf O O Hf O O O Hf O O O Hf Hf O O Hf O O O O Hf Hf O O O Ce O Sc O O O O O Sc Ce O O O O Ce Ce O O O Ce Ce O", "tags": "10011100110111100111001010010100011010000001010000110001011001111111010121122121211112211111222221211221122211222122111111112222111221221211222211111111111111111111111", "positions_angstrom": [[0.368, 1.952, 10.709], [4.109, 6.675, 7.241], [1.584, 4.051, 7.765], [8.687, 7.013, 17.85], [6.674, 4.564, 11.076], [1.791, 1.167, 10.475], [2.352, 7.379, 5.488], [8.678, 5.124, 7.382], [5.578, 2.397, 9.078], [8.751, 3.758, 9.474], [1.629, 8.667, 6.209], [9.213, 6.507, 12.712], [1.231, 4.618, 14.662], [1.482, 8.892, 9.379], [6.777, 5.626, 19.548], [1.655, 8.47, 7.835], [7.398, 9.168, 8.298], [0.921, 6.22, 14.73], [9.69, 1.51, 11.748], [7.564, 0.886, 15.401], [3.836, 0.393, 6.066], [2.869, 3.189, 7.297], [3.959, 8.089, 12.607], [0.127, 3.354, 7.6], [3.519, 7.278, 11.25], [7.943, 5.652, 6.018], [7.91, 9.407, 5.198], [8.82, 7.764, 11.744], [6.96, 10.434, 7.377], [2.747, 8.34, 10.269], [5.672, 6.67, 7.661], [6.789, 10.482, 5.757], [5.194, 10.15, 5.516], [0.035, 8.476, 10.006], [3.149, 2.728, 14.67], [5.534, 3.272, 6.423], [9.198, 9.005, 10.777], [0.074, 8.82, 5.721], [6.182, 8.06, 8.357], [6.534, 6.389, 6.33], [7.602, 4.289, 5.145], [2.514, 9.981, 5.814], [3.943, 3.288, 6.067], [4.703, 0.021, 10.082], [9.007, 8.393, 5.923], [6.098, 1.474, 15.111], [3.984, 0.674, 7.672], [2.973, 6.073, 6.235], [8.116, 2.613, 7.048], [3.692, 1.853, 5.312], [1.457, 10.49, 9.424], [1.74, 4.402, 9.38], [9.042, 3.619, 7.896], [3.614, 4.779, 5.413], [7.008, 1.477, 5.112], [4.952, 6.694, 10.671], [8.846, 6.849, 5.371], [2.307, 0.596, 11.916], [9.119, 5.127, 11.798], [8.65, 8.45, 7.522], [5.913, 5.393, 8.629], [4.411, 1.358, 9.102], [9.404, 10.419, 11.58], [8.25, 4.011, 10.979], [2.556, 4.511, 10.765], [5.471, 5.222, 10.157], [8.282, 6.427, 14.018], [2.984, 1.984, 9.766], [7.038, 2.917, 5.882], [7.943, 9.392, 9.798], [1.665, 5.462, 6.986], [2.482, 6.04, 11.355], [0.383, 5.952, 23.881], [5.097, 1.833, 11.998], [0.018, 5.936, 18.085], [8.023, 7.693, 21.873], [5.302, 0.698, 22.068], [9.243, 1.023, 18.178], [8.067, 2.441, 23.827], [3.846, 9.532, 20.204], [0.377, 2.452, 23.887], [4.782, 9.369, 18.359], [2.256, 7.705, 19.839], [8.542, 7.668, 15.62], [5.137, 2.218, 18.49], [0.376, 9.454, 23.888], [6.775, 4.192, 23.454], [8.197, 4.197, 19.771], [6.169, 8.005, 18.815], [4.187, 4.301, 10.535], [6.557, 7.911, 15.637], [9.194, 2.454, 20.325], [8.023, 4.19, 21.869], [8.067, 9.438, 23.833], [5.302, 4.198, 22.064], [1.525, 7.703, 23.459], [0.052, 0.7, 22.071], [2.427, 0.714, 19.796], [2.773, 7.709, 21.872], [0.766, 7.812, 18.361], [3.587, 7.679, 18.422], [8.023, 0.689, 21.875], [5.302, 7.701, 22.066], [9.552, 9.232, 16.693], [10.379, 9.642, 18.427], [0.05, 7.702, 22.072], [4.187, 2.448, 22.354], [6.773, 7.693, 23.457], [4.418, 5.29, 14.139], [6.874, 2.732, 19.315], [1.523, 0.702, 23.462], [8.072, 5.937, 23.828], [9.438, 2.447, 22.356], [3.943, 2.383, 20.228], [5.626, 2.446, 23.881], [2.818, 9.454, 23.832], [10.369, 6.429, 15.994], [1.376, 5.83, 19.748], [2.641, 4.222, 19.669], [7.875, 7.416, 19.613], [0.236, 2.506, 17.839], [2.266, 3.578, 12.06], [3.72, 0.736, 18.221], [7.954, 0.906, 19.697], [2.774, 4.2, 21.868], [2.823, 5.953, 23.823], [2.821, 2.456, 23.83], [9.44, 5.946, 22.355], [0.513, 2.176, 15.939], [9.412, 4.114, 18.143], [3.888, 5.886, 20.26], [9.436, 9.449, 22.359], [6.772, 0.693, 23.459], [5.006, 0.442, 14.392], [5.63, 5.946, 23.878], [4.19, 5.949, 22.35], [9.298, 5.96, 20.178], [0.052, 4.197, 22.07], [8.84, 9.417, 19.902], [1.251, 9.558, 20.095], [1.528, 4.2, 23.457], [4.186, 9.45, 22.357], [5.625, 9.446, 23.885], [2.773, 0.707, 21.875], [1.504, 4.364, 17.673], [2.995, 0.622, 15.866], [0.246, 6.685, 13.324], [1.354, 2.888, 13.741], [1.548, 10.341, 14.874], [4.168, 4.07, 18.257], [5.305, 1.928, 16.516], [8.417, 2.527, 11.636], [4.708, 6.055, 16.621], [5.037, 6.177, 18.611], [4.656, 7.557, 14.97], [6.226, 2.874, 14.305], [6.211, 0.333, 18.881], [1.256, 0.542, 17.963], [10.236, 1.728, 13.267], [3.258, 4.624, 15.957], [4.824, 3.568, 12.92], [9.02, 9.06, 14.274], [4.15, 9.279, 16.429], [1.434, 2.534, 19.581], [9.64, 0.317, 15.062], [4.329, 10.391, 12.083], [2.377, 6.781, 15.209]]}, "structure_after_r2SCAN": {"cell_angstrom": [10.5, 10.5, 29.0], "elements": "O O Si O O Si O O O O Si Si O Si O O Si Si Si O Si O O O Si Si O O O O Si Si O O O O Si O O O O O Si O Si Si O Si O O O O Si O O O O O O O O Si O Si Si Si O O Si O O O O O Hf O O O O O O Hf Hf Hf Hf O Hf Hf O O O O O O O Hf O Hf O O O O O O Hf O Hf Hf O O Hf O Hf O O O O O Hf Hf Hf O O Hf O O O Hf O O O Hf Hf O O Hf O O O O Hf Hf O O O Ce O Sc O O O O O Sc Ce O O O O Ce Ce O O O Ce Ce O", "tags": "10011100110111100111001010010100011010000001010000110001011001111111010121122121211112211111222221211221122211222122111111112222111221221211222211111111111111111111111", "positions_angstrom": [[0.352, 1.863, 10.926], [4.109, 6.675, 7.241], [1.584, 4.051, 7.765], [8.295, 6.57, 17.803], [6.614, 4.434, 11.051], [1.789, 1.089, 10.586], [2.352, 7.379, 5.488], [8.678, 5.124, 7.382], [5.555, 2.302, 9.188], [8.716, 3.646, 9.455], [1.629, 8.667, 6.209], [9.049, 6.258, 12.635], [0.906, 4.098, 14.47], [1.449, 8.794, 9.396], [6.315, 5.034, 19.411], [1.655, 8.47, 7.835], [7.398, 9.168, 8.298], [0.582, 5.676, 14.72], [9.554, 1.301, 11.774], [7.193, 0.637, 15.374], [3.836, 0.393, 6.066], [2.869, 3.189, 7.297], [3.823, 7.908, 12.662], [0.127, 3.354, 7.6], [3.454, 7.159, 11.264], [7.943, 5.652, 6.018], [7.91, 9.407, 5.198], [8.756, 7.536, 11.658], [6.96, 10.434, 7.377], [2.712, 8.217, 10.269], [5.672, 6.67, 7.661], [6.789, 10.482, 5.757], [5.194, 10.15, 5.516], [0.004, 8.3, 9.967], [2.777, 2.224, 14.636], [5.534, 3.272, 6.423], [9.172, 8.81, 10.747], [0.074, 8.82, 5.721], [6.182, 8.06, 8.357], [6.534, 6.389, 6.33], [7.602, 4.289, 5.145], [2.514, 9.981, 5.814], [3.943, 3.288, 6.067], [4.59, -0.089, 10.087], [9.007, 8.393, 5.923], [5.7, 1.172, 15.143], [3.984, 0.674, 7.672], [2.973, 6.073, 6.235], [8.116, 2.613, 7.048], [3.692, 1.853, 5.312], [1.385, 10.378, 9.612], [1.689, 4.364, 9.376], [9.042, 3.619, 7.896], [3.614, 4.779, 5.413], [7.008, 1.477, 5.112], [4.916, 6.606, 10.719], [8.846, 6.849, 5.371], [2.312, 0.659, 12.078], [9.069, 4.876, 11.747], [8.65, 8.45, 7.522], [5.913, 5.393, 8.629], [4.38, 1.286, 9.137], [9.398, 10.197, 11.596], [8.161, 3.808, 10.932], [2.543, 4.44, 10.722], [5.445, 5.16, 10.132], [7.988, 6.105, 13.83], [2.926, 1.891, 9.783], [7.038, 2.917, 5.882], [7.94, 9.321, 9.804], [1.665, 5.462, 6.986], [2.423, 5.929, 11.367], [-0.148, 5.352, 23.807], [5.26, 1.584, 12.064], [-0.432, 5.347, 18.006], [7.492, 7.093, 21.798], [4.772, 0.098, 21.993], [8.739, 0.391, 18.11], [7.537, 1.841, 23.753], [3.348, 8.93, 20.119], [-0.153, 1.852, 23.812], [4.311, 8.794, 18.27], [1.805, 7.099, 19.741], [8.172, 7.239, 15.506], [4.641, 1.632, 18.488], [-0.155, 8.854, 23.813], [6.244, 3.592, 23.38], [7.709, 3.606, 19.69], [5.684, 7.43, 18.766], [4.15, 4.243, 10.429], [6.209, 7.368, 15.667], [8.719, 1.858, 20.237], [7.492, 3.59, 21.795], [7.537, 8.838, 23.758], [4.772, 3.597, 21.99], [0.994, 7.103, 23.384], [-0.478, 0.1, 21.996], [1.92, 0.08, 19.726], [2.242, 7.109, 21.797], [0.37, 7.207, 18.246], [3.127, 7.102, 18.294], [7.492, 0.089, 21.8], [4.772, 7.1, 21.992], [9.283, 8.709, 16.515], [9.893, 8.986, 18.365], [-0.48, 7.102, 21.997], [3.656, 1.848, 22.279], [6.243, 7.093, 23.383], [4.078, 4.977, 14.01], [6.393, 2.132, 19.268], [0.992, 0.102, 23.387], [7.542, 5.337, 23.753], [8.908, 1.847, 22.282], [3.439, 1.788, 20.172], [5.096, 1.846, 23.807], [2.288, 8.854, 23.758], [9.951, 5.826, 15.92], [0.874, 5.243, 19.695], [2.136, 3.641, 19.577], [7.397, 6.836, 19.536], [-0.27, 1.898, 17.88], [2.345, 3.451, 11.975], [3.215, 0.153, 18.137], [7.467, 0.303, 19.62], [2.243, 3.6, 21.794], [2.293, 5.352, 23.748], [2.29, 1.855, 23.756], [8.91, 5.346, 22.281], [0.144, 1.508, 16.042], [8.927, 3.546, 18.077], [3.381, 5.318, 20.178], [8.906, 8.849, 22.284], [6.241, 0.092, 23.384], [4.703, 0.116, 14.329], [5.099, 5.346, 23.804], [3.66, 5.349, 22.276], [8.793, 5.364, 20.117], [-0.478, 3.597, 21.996], [8.348, 8.817, 19.857], [0.751, 8.913, 20.056], [0.997, 3.6, 23.382], [3.655, 8.85, 22.283], [5.094, 8.845, 23.811], [2.243, 0.106, 21.801], [1.045, 3.781, 17.634], [2.528, 0.126, 15.781], [0.019, 6.402, 13.376], [1.278, 2.453, 13.332], [1.156, 9.785, 14.768], [3.685, 3.492, 18.192], [4.813, 1.43, 16.522], [8.282, 2.297, 11.544], [4.354, 5.455, 16.542], [4.572, 5.594, 18.537], [4.27, 7.039, 14.943], [5.735, 2.672, 14.514], [5.71, -0.25, 18.834], [0.744, -0.09, 17.993], [9.978, 1.484, 13.323], [2.899, 4.04, 15.867], [4.81, 3.382, 12.77], [8.414, 8.743, 14.194], [3.775, 8.802, 16.311], [0.956, 1.937, 19.557], [9.263, -0.081, 14.989], [4.374, 10.189, 12.11], [2.014, 6.199, 15.304]]}, "run_times": ["melt and quench of 2 cells with the learned potential PET-MAD, 64 runs (167 atoms): 2,553 to 7,236 s each on 4 vCPUs (AMD EPYC, Intel Xeon).", "r²SCAN relaxation, 128 runs (167 atoms): 514 to 8,829 s each on 16 vCPUs (AMD EPYC, Intel Xeon).", "HSE06 single point, 4 runs (167 atoms): 463 to 1,348 s each on 16 vCPUs (AMD EPYC, Intel Xeon)."]}